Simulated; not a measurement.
{"film": "amorphous InGaZnO₄ of low density (5.53 g/cm³)", "defect": "one added H", "method": "Plane-wave PAW DFT in VASP 6.6.1, with the potentials In_d, Ga_d_GW, Zn, O and H, at 450 eV, in a periodic amorphous cell of about 72 metal atoms, made self-consistent at the one k-point (¼, ¼, ¼). Each run begins with a rough one in PBEsol, which in a charged cell gives a BRMIX warning, as it starts from neutral atoms. Every run is a single point at a structure that r²SCAN relaxed in our DFT code, in a cell that a learned potential had quenched. A defect's structure is a minimum from a search about one site. It needn't be the lowest there, nor its charge the stable one. The cell has one defect for about 100 O, and a uniform background cancels any charge. Its O are matched to the perfect film's by the least movement, which also names any vacant site, and a distance from the defect is from the nearest of that site and its H. r²SCAN and LAK are meta-GGAs, and HSE06 is a screened hybrid. A quadrupole coupling, as NMR sees it, is C_Q = eQV_zz/h, where V_zz is the largest principal value in size of the electric field gradient at the nucleus, with the atoms at rest and no spin. η is that tensor's asymmetry, from 0 to 1, and near 1 the sign of C_Q means little. Q is 2.85783 for ²H, −25.58 for ¹⁷O, 772 for ¹¹⁵In, 107 for ⁷¹Ga and 122 for ⁶⁷Zn, in mb (Pyykkö, Mol. Phys. 116, 1328, 2018), the last good to 8%. The cores are frozen, so their polarisation is left out. The atoms described are any H, any hydroxyl's O, the nearest metal to any H on metal and, where electrons are trapped, the nearby metal or pair of metals whose spheres gain most s electrons in r²SCAN. Beside an H, those must also match the metals that hold the electrons in our DFT code. If that leaves no O or no metal, the most changed one is added, which is that within 4 Å whose 1s level the defect moves most, up or down. In, Ga and Zn count as bonded to O within 2.65, 2.35 and 2.5 Å, and to H within 2.45, 2.2 and 2.25, and H to O within 1.3.", "film's_making": "The film is modelled by 8 cubic, periodic and stoichiometric cells of 168 atoms, with no surface and no hydrogen of their own. A learned potential cooled each from a melt, at 10 K/ps from 1,900 to 700 K, in a swollen box that it then released, which left it less dense, with wider voids. r²SCAN relaxed the cells to zero pressure, though a cube keeps a shear stress of about 1 GPa, and aged them: it put a vacancy (neutral, and +2) or a proton at each O, or a hydride beside each metal atom, relaxed, undid that and relaxed again, and kept any form that was over 0.04 eV lower with no O–O or metal–metal bond. A wider search can still find lower ones. A sputtered or ALD film isn't made so, and its structure may differ.", "known_errors": "Against PySCF's r²SCAN with all electrons in 11 small molecules, the gradients at In, Ga and Zn were on average 10 to 12% too small with the usual potentials, and 2 to 4% with semicore ones, which free the next s and p shells. With either they were about 4% too small at O, and 3% too large at H. In four cells of amorphous InGaZnO₄, semicore potentials raised In's by 10%, Ga's by 9% and Zn's by 4%. No value here is corrected for that. In five defects' cells with the usual potentials, a cutoff of 600 eV or four k-points moved an element's in r²SCAN by under 1% on average. No larger cell was tried, and no second code has repeated a film.", "lab_check": "Against seven measured couplings of Zn, Ga and O in crystalline oxides and hydroxides, r²SCAN's median miss was 20%, which misses our bar of 15%, LAK's 20% and HSE06's 18%. r²SCAN's were 20 to 26% too small at three Ga, 43% at the one Zn, and up to 17% too large at three O. With semicore potentials, which we tried afterwards, its median miss was 18%. We found none at In or H, or in a film.", "series": "Quadrupole couplings: added H atoms in amorphous InGaZnO₄ of low density (5.53 g/cm³)", "cell": {"name": "cell 6, site 106", "atoms_with_no_defect": "In24 Ga24 Zn24 O96", "side_Å": 13.27, "film's_density_g/cm³": 5.53}, "charge": "−1", "hydrogen_is": "H on metal", "atoms_within_4_Å_of_the_defect_or_described_below,_by_their_numbers_in_this_cell,_xyz_in_Å": "H 168: 0.00 0.00 0.00; In 9: -0.92 -1.70 -0.06; In 2: 0.04 0.51 1.98; O 106: -1.59 -0.78 1.90; O 98: 1.09 -2.52 -0.42; O 144: 1.59 -1.05 2.09; O 135: 0.28 2.49 1.34; O 122: -2.30 -1.00 -1.55; O 128: -2.51 1.93 -0.98; O 138: 0.75 2.90 -1.51; In 1: 1.10 1.60 -3.04; In 21: -2.36 0.68 -2.73; In 0: 2.55 -2.52 1.00; O 115: 2.74 0.34 -2.54; Zn 68: -1.16 3.20 -1.59; In 3: 1.78 3.36 0.21; O 96: 3.33 1.88 0.07; O 103: -1.07 -3.40 -1.49; O 150: -1.47 -3.33 1.37; Ga 42: 3.78 0.47 -0.99", "about_this_form": ["This form came from a search for H on metal, which usually isn't the lowest at this charge: in r²SCAN a hydroxyl beside a metal–metal bond is often lower."], "nuclei": [{"nucleus": "²H of atom 168", "is": "an H on metal", "neighbours_(and_how_many_O_each_metal_has)": "In at 1.93 Å (5 O), In at 2.04 Å (5 O); nearest O at 2.60 and 2.78 Å", "C_Q_MHz": {"r²SCAN": -0.029, "LAK": -0.03, "HSE06": -0.03}, "η": {"r²SCAN": 0.99, "LAK": 0.99, "HSE06": 0.99}}, {"nucleus": "¹⁷O of atom 106", "is": "the most changed O within 4 Å", "neighbours_(and_how_many_O_each_metal_has)": "Ga at 1.83 Å (4 O), In at 2.07 Å (5 O), In at 2.27 Å (5 O)", "from_the_defect_Å": 2.6, "in_the_perfect_film": "Ga at 1.89 Å (4 O), In at 2.06 Å (5 O), In at 2.16 Å (6 O)", "moved_from_there_Å": 0.19, "in_the_perfect_film_in_r²SCAN": {"C_Q_MHz": 5.0, "η": 0.36}, "C_Q_MHz": {"r²SCAN": 3.69, "LAK": 3.34, "HSE06": 3.83}, "η": {"r²SCAN": 0.71, "LAK": 0.73, "HSE06": 0.75}}, {"nucleus": "¹¹⁵In of atom 9", "is": "the nearest metal to an H on metal", "neighbours": "O at 2.15, 2.20, 2.23, 2.24 and 2.27 Å; H at 1.93 Å; nearest metal In at 3.15 Å", "from_the_defect_Å": 1.93, "in_the_perfect_film": "O at 2.09, 2.16, 2.16, 2.18, 2.18 and 2.52 Å; nearest metal Ga at 3.06 Å", "moved_from_there_Å": 0.41, "in_the_perfect_film_in_r²SCAN": {"C_Q_MHz": 226, "η": 0.5}, "C_Q_MHz": {"r²SCAN": -126, "LAK": -125, "HSE06": -133}, "η": {"r²SCAN": 0.6, "LAK": 0.6, "HSE06": 0.59}}], "other_atoms_within_4_Å": {"columns": "the atom (and its neighbours), its distance from the defect in Å, C_Q in MHz in the perfect film in r²SCAN, the same here in r²SCAN, LAK and HSE06, and η here in r²SCAN", "rows": ["In 2 (5 O and 1 H, was 5 O) 2.04 221 -206 -203 -216 0.68", "O 98 (In2Ga) 2.78 5.64 5.49 5.07 5.73 0.35", "O 144 (In2Ga) 2.83 4.95 4.34 3.84 4.68 0.33", "O 135 (In2Ga) 2.84 5.11 4.89 4.50 5.17 0.28", "O 122 (In2Zn2) 2.95 -3.16 2.85 2.68 2.97 0.81", "O 128 (InGaZn) 3.32 -5.36 -5.46 -5.15 -5.62 0.84", "O 138 (In2Zn) 3.35 5.37 5.42 4.91 5.65 0.19", "In 1 (5 O) 3.61 -227 -217 -215 -232 0.70", "In 21 (5 O) 3.67 120 -138 -138 -147 0.87", "In 0 (5 O) 3.72 -249 -277 -277 -293 0.59", "O 115 (InGa2) 3.75 5.37 5.37 4.96 5.60 0.46", "Zn 68 (4 O) 3.76 25.8 28.3 28.8 28.9 0.61", "In 3 (5 O) 3.81 177 148 146 158 0.24", "O 96 (InGa2) 3.82 5.50 5.47 4.97 5.75 0.77", "O 103 (In2GaZn) 3.87 -3.04 -2.50 -2.30 -2.63 0.45", "O 150 (In2GaZn) 3.89 -2.83 -2.26 -2.12 -2.36 0.50", "Ga 42 (4 O) 3.94 13.8 14.0 14.1 14.6 0.89"]}, "run_times": ["r²SCAN ground state, with core levels and field gradients, in VASP, 2 runs (168 to 169 atoms): 825 to 847 s each on 16 vCPUs (AMD EPYC, Intel Xeon).", "LAK ground state, with core levels and field gradients, in VASP (169 atoms): 881 s on 16 vCPUs (Intel Xeon).", "HSE06 ground state, with core levels and field gradients, in VASP (169 atoms): 3,058 s on 16 vCPUs (AMD EPYC)."]}